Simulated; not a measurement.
{"subject": "A step of wet etching: the Si–N bond of Si(NH₂)₂F–NHSiH₃, attacked in water by OH⁻, with 2 further water molecules", "context": "The cluster is a free molecule that stands for one site of silicon nitride, with no lattice to hold it. The etchant is met in TMAH, KOH and ammonia baths. Clusters and etchants are crossed systematically, so this needn't be a workable etch, and one step's rate isn't a film's etch rate.", "cluster_smiles": "N[Si:1](N)(F)[NH:2][SiH3]", "etchant_smiles": "[OH-:3]", "numbered_atoms": "1 is the centre, 2 leaves it, and 3 or an atom like it attacks. Protons on N, O, S and halogens are free to move, so the names are of the starting forms.", "total_charge": -1, "method": {"search": "A learned potential (OrbMol-v2), with a correction for the solvent that we fitted to DFT, searched at random for the complexes, intermediates and saddles, with protons passing directly or by way of the other molecules. It kept only paths on which the named etchant breaks the named bond, though a water may bind the centre too, and which leave the cluster's other bonds whole. So an attack by another of the molecules, on another bond or on a capping group may be faster. Most of that search ran on a quicker network that we taught to copy the potential, which then refined the lowest. All structures are closed shells, so no path by way of radicals, or of the solid's own electrons and holes, was searched.", "structures_and_vibrations": "B3LYP-D4 in PySCF, in a C-PCM continuum of water with SMD's radii (but at least 2 Å for metals), then converged the lowest candidates, followed each saddle downhill to both its ends by relaxations in short steps, and gave the vibrations, by differences of its forces. Its basis is def2-SVP on H to F, and def2-TZVP on heavier atoms without the main groups' f functions, with diffuse functions on N, chalcogens and halogens. Every structure, vibration and energy here is from DFT or beyond. ", "energies": "Final energies are single points by PySCF, in the def2-TZVPD basis with density fitting, in SMD's continuum of water at 25 °C, with SMD18's radii for Br and I and at least 2 Å for each metal. Elements past Kr have def2's scalar-relativistic core potentials, and there is no other relativity, no spin–orbit coupling and no counterpoise correction. The second continuum is C-PCM, with 1.2 times the van der Waals radii (1.32 Å for H, and at least 2.4 Å for metals) and no surface tensions. The values in a vacuum are on the same structures. There most ions with two or more negative charges don't bind their last electrons, which only the basis holds in. CCSD(T) is a composite estimate of its basis limit in a vacuum, with ωB97M-V's solvation energy added: Hartree–Fock in quadruple zeta, MP2's correlation extrapolated from triple and quadruple zeta (both by PySCF), and Psi4's DLPNO-CCSD(T) less its local MP2 in triple zeta, with its normal cut-offs, but for a tight one on pairs and looser ones on triples. The bases are jun-cc-pV(n+d)Z for H, B to F and Al to Cl, cc-pwCVnZ for the d block, and aug-cc-pwCVnZ less its highest diffuse shell for the heavier p block, with core potentials from Cu on. The d block's outer cores and the heavier p block's d shells are correlated, and other cores are frozen. On 14 small reactions of ours, the local approximation was 0.014 eV (0.6% of their mean size) from canonical CCSD(T) on average, and at most 0.04 eV (3%), and bound every complex a little too weakly.", "charges_and_bond_orders": "Charges, Wiberg's bond orders (both in intrinsic atomic orbitals) and frontier levels are ωB97M-V's in SMD. Atoms are numbered by their lines in that point's own structure, and angles are in degrees.", "free_energies": "A free energy adds to each method's energy the zero-point and thermal terms of a rigid rotor and harmonic oscillator, with Grimme's free-rotor entropy for soft modes, at 1 mol/L. Each state is the lowest arrangement that was found for it, with no symmetry number or entropy of conformers, so values are for one bond. Changes of conformer and of hydrogen bonds, the moves of protons away from an intermediate's centre or within the reactants' and products' complexes, and a metal's uptake of water are all taken to be fast.", "barriers_and_rates": "The barrier is the largest rise in free energy along the path, from the separate reactants, their complex, or any intermediate that is reached before that rise's top. B3LYP-D4, with estimated thermal terms, judges which minima off the path are so reached. But where such a minimum seemed deep enough to raise the barrier, and its way in lay within about 30 kJ/mol of that top, ωB97M-V at 25 °C settles it for all methods. Every method's barrier is along the path that is lowest by ωB97M-V, which needn't be its own lowest. Rates are Eyring's, with no tunnelling or recrossing. The continuum is that of pure water at 25 °C at every temperature, which is a rough stand-in for a hot or concentrated bath, and its own entropy is counted in the energy. Bringing molecules together costs a gas's entropy here, so a barrier from the separate reactants probably grows too fast with temperature, by roughly 15 kJ/mol in 100 K, and these rates give no reliable activation energy."}, "known_errors": "These calculations missed their check against measurements, in every method. On 31 measured rates of molecules in water, ωB97M-V's barriers are 13 kJ/mol (17%) off on average, which is over a hundredfold in rate. It orders 49 of 53 clearly different pairs of molecules' rates rightly, but its differences are about as far off as the measured ones are large. Against 19 etch rates of Si, Ge and their compounds, each taken as one site's barrier, it's 27 kJ/mol (30%) off, and orders only 16 of 21 clear pairs rightly, so it doesn't predict selectivities. Its 22 activation energies are 30 kJ/mol (51%) too low on average. No molecule tested an oxidation, fluoride's attack on Si, or any bond of Si or Ge but Si–O, and nothing tested HfO₂, ZrO₂, a low-k film or any III–V compound but AlN. For Si–N bonds, ωB97M-V's barriers are 38 kJ/mol (40%) too low on average against six etch rates of silicon nitride, and they wrongly make it faster than silica in dilute HF. Water's own path also runs in such a bath, so a barrier above water's doesn't mean that this etchant slows the step. In our own tests, three new searches in place of the one, with an earlier and less thorough way of following them up, moved 102 barriers by 4 kJ/mol (6%) on average, 13 of them by over 10, and by at most 26. Converging and vibrating the structures again in a triple-zeta basis on every atom moved 21 smaller cases' barriers by 1.2 kJ/mol (1.4%) on average, and by at most 4. The forces leave out the grid's response. Adding it, on a finer grid, moved 34 structures' free energies by 0.3 kJ/mol on average (0.4% of a typical barrier), and by at most 3.", "separate_reactants": {"about": "The zero of every level is the cluster alone at 1 mol/L, and the etchant together with its waters at 1 mol/L, each in the continuum.", "cluster": {"centre": "Si2", "centre's_charge": 1.85, "centre's_neighbours": [{"atoms": "Si2–N5", "group": "NH(Si), which leaves", "length_ang": 1.715, "bond_order": 0.76, "charge": -1.21, "hydrogen_bonds_accepted": 0}, {"atoms": "Si2–N1", "group": "NH₂", "length_ang": 1.704, "bond_order": 0.82, "charge": -1.06, "hydrogen_bonds_accepted": 0, "angle_from_the_leaving_atom": 121}, {"atoms": "Si2–N3", "group": "NH₂", "length_ang": 1.691, "bond_order": 0.86, "charge": -1.05, "hydrogen_bonds_accepted": 0, "angle_from_the_leaving_atom": 106}, {"atoms": "Si2–F4", "group": "F", "length_ang": 1.635, "bond_order": 0.59, "charge": -0.6, "hydrogen_bonds_accepted": 0, "angle_from_the_leaving_atom": 104}], "highest_filled_eV": -9.524, "lowest_empty_eV": 0.815}, "etchant_with_its_waters": {"molecules": "OH⁻ + 2 H₂O", "highest_filled_eV": -9.597}}, "mechanism": "associative: the centre takes a new group, and the bond breaks afterwards", "lowest_path_found": [{"point": "the reactants' complex", "molecules": "Si₂H₈N₃F + OH⁻ + 2 H₂O", "free_energy_at_25_C_kJ_per_mol": {"ωB97M-V": 27.5, "PBE0-D3(BJ)": 24.2, "r²SCAN-D4": 22.9, "LC-ωPBE-D3(BJ)": 31.3, "CCSD(T)": 28.6, "ωB97M-V in C-PCM": 26.4}, "energy_without_thermal_terms_by_ωB97M-V_kJ_per_mol": -36.3, "centre": "Si2", "centre's_charge": 1.85, "centre's_neighbours": [{"atoms": "Si2–N5", "group": "NH(Si), which leaves", "length_ang": 1.695, "bond_order": 0.82, "charge": -1.22, "hydrogen_bonds_accepted": 0}, {"atoms": "Si2–N1", "group": "NH₂", "length_ang": 1.712, "bond_order": 0.81, "charge": -1.03, "hydrogen_bonds_accepted": 1, "angle_from_the_leaving_atom": 113}, {"atoms": "Si2–N3", "group": "NH₂", "length_ang": 1.712, "bond_order": 0.81, "charge": -1.03, "hydrogen_bonds_accepted": 1, "angle_from_the_leaving_atom": 114}, {"atoms": "Si2–F4", "group": "F", "length_ang": 1.642, "bond_order": 0.58, "charge": -0.6, "hydrogen_bonds_accepted": 0, "angle_from_the_leaving_atom": 102}]}, {"point": "saddle 1", "what": "Between the two ends of its descents, Si2–O9 forms and H21 moves from O9 to O8.", "unstable_mode_per_cm": "77i", "that_mode_mostly_changes": ["Si2–O9"], "free_energy_at_25_C_kJ_per_mol": {"ωB97M-V": 49.4, "PBE0-D3(BJ)": 53.8, "r²SCAN-D4": 46.5, "LC-ωPBE-D3(BJ)": 57.3, "CCSD(T)": 53.4, "ωB97M-V in C-PCM": 45.4}, "energy_without_thermal_terms_by_ωB97M-V_kJ_per_mol": -15.5, "centre": "Si2", "centre's_charge": 1.83, "centre's_neighbours": [{"atoms": "Si2–N5", "group": "NH(Si), which leaves", "length_ang": 1.717, "bond_order": 0.77, "charge": -1.21, "hydrogen_bonds_accepted": 0}, {"atoms": "Si2–N1", "group": "NH₂", "length_ang": 1.717, "bond_order": 0.81, "charge": -1.05, "hydrogen_bonds_accepted": 0, "angle_from_the_leaving_atom": 117}, {"atoms": "Si2–N3", "group": "NH₂", "length_ang": 1.733, "bond_order": 0.76, "charge": -1.03, "hydrogen_bonds_accepted": 1, "angle_from_the_leaving_atom": 114}, {"atoms": "Si2–F4", "group": "F", "length_ang": 1.657, "bond_order": 0.56, "charge": -0.61, "hydrogen_bonds_accepted": 0, "angle_from_the_leaving_atom": 100}, {"atoms": "Si2–O9", "group": "OH₂", "length_ang": 2.588, "bond_order": 0.13, "charge": -0.83, "hydrogen_bonds_accepted": 0, "angle_from_the_leaving_atom": 81}], "other_changing_bonds": [{"atoms": "O8–H21", "length_ang": 1.514, "bond_order": 0.23}, {"atoms": "O9–H21", "length_ang": 1.039, "bond_order": 0.64}]}, {"point": "intermediate 1", "what": "an adduct", "molecules": "Si₂H₉N₃OF⁻ + 2 H₂O", "free_energy_at_25_C_kJ_per_mol": {"ωB97M-V": -13.4, "PBE0-D3(BJ)": -10.5, "r²SCAN-D4": -15.0, "LC-ωPBE-D3(BJ)": -8.7, "CCSD(T)": -13.4, "ωB97M-V in C-PCM": -19.8}, "energy_without_thermal_terms_by_ωB97M-V_kJ_per_mol": -88.8, "centre": "Si2", "centre's_charge": 1.79, "centre's_neighbours": [{"atoms": "Si2–N5", "group": "NH(Si), which leaves", "length_ang": 1.752, "bond_order": 0.72, "charge": -1.19, "hydrogen_bonds_accepted": 0}, {"atoms": "Si2–N1", "group": "NH₂", "length_ang": 1.77, "bond_order": 0.71, "charge": -1.0, "hydrogen_bonds_accepted": 1, "angle_from_the_leaving_atom": 121}, {"atoms": "Si2–N3", "group": "NH₂", "length_ang": 1.778, "bond_order": 0.69, "charge": -1.0, "hydrogen_bonds_accepted": 1, "angle_from_the_leaving_atom": 120}, {"atoms": "Si2–F4", "group": "F", "length_ang": 1.794, "bond_order": 0.41, "charge": -0.67, "hydrogen_bonds_accepted": 0, "angle_from_the_leaving_atom": 88}, {"atoms": "Si2–O9", "group": "OH", "length_ang": 1.77, "bond_order": 0.56, "charge": -0.98, "hydrogen_bonds_accepted": 0, "angle_from_the_leaving_atom": 91}], "imaginary_modes_counted_as_real_per_cm": ["7i"]}, {"point": "saddle 2", "what": "Between the two ends of its descents, H21 moves from O9 to N5.", "unstable_mode_per_cm": "840i", "that_mode_mostly_changes": ["O9–H21", "N5–H21"], "free_energy_at_25_C_kJ_per_mol": {"ωB97M-V": 23.3, "PBE0-D3(BJ)": 24.4, "r²SCAN-D4": 15.4, "LC-ωPBE-D3(BJ)": 24.5, "CCSD(T)": 25.7, "ωB97M-V in C-PCM": 17.1}, "energy_without_thermal_terms_by_ωB97M-V_kJ_per_mol": -44.9, "centre": "Si2", "centre's_charge": 1.78, "centre's_neighbours": [{"atoms": "Si2–N5", "group": "NH₂(Si), which leaves", "length_ang": 1.945, "bond_order": 0.46, "charge": -1.03, "hydrogen_bonds_accepted": 0}, {"atoms": "Si2–N1", "group": "NH₂", "length_ang": 1.733, "bond_order": 0.79, "charge": -1.05, "hydrogen_bonds_accepted": 0, "angle_from_the_leaving_atom": 92}, {"atoms": "Si2–N3", "group": "NH₂", "length_ang": 1.733, "bond_order": 0.78, "charge": -1.06, "hydrogen_bonds_accepted": 0, "angle_from_the_leaving_atom": 91}, {"atoms": "Si2–F4", "group": "F", "length_ang": 1.749, "bond_order": 0.46, "charge": -0.67, "hydrogen_bonds_accepted": 0, "angle_from_the_leaving_atom": 177}, {"atoms": "Si2–O8", "group": "OH", "length_ang": 1.711, "bond_order": 0.62, "charge": -0.89, "hydrogen_bonds_accepted": 1, "angle_from_the_leaving_atom": 87}], "other_changing_bonds": [{"atoms": "N5–H21", "length_ang": 1.219, "bond_order": 0.51}, {"atoms": "O9–H21", "length_ang": 1.318, "bond_order": 0.35}]}, {"point": "intermediate 2", "what": "an adduct", "molecules": "Si₂H₁₀N₃OF + OH⁻ + H₂O", "free_energy_at_25_C_kJ_per_mol": {"ωB97M-V": 19.1, "PBE0-D3(BJ)": 23.9, "r²SCAN-D4": 15.1, "LC-ωPBE-D3(BJ)": 23.9, "CCSD(T)": 22.4, "ωB97M-V in C-PCM": 20.7}, "energy_without_thermal_terms_by_ωB97M-V_kJ_per_mol": -56.3, "centre": "Si2", "centre's_charge": 1.81, "centre's_neighbours": [{"atoms": "Si2–N5", "group": "NH₂(Si), which leaves", "length_ang": 2.179, "bond_order": 0.3, "charge": -0.95, "hydrogen_bonds_accepted": 0}, {"atoms": "Si2–N1", "group": "NH₂", "length_ang": 1.729, "bond_order": 0.79, "charge": -1.05, "hydrogen_bonds_accepted": 0, "angle_from_the_leaving_atom": 86}, {"atoms": "Si2–N3", "group": "NH₂", "length_ang": 1.75, "bond_order": 0.73, "charge": -1.03, "hydrogen_bonds_accepted": 1, "angle_from_the_leaving_atom": 86}, {"atoms": "Si2–F4", "group": "F", "length_ang": 1.702, "bond_order": 0.5, "charge": -0.65, "hydrogen_bonds_accepted": 0, "angle_from_the_leaving_atom": 179}, {"atoms": "Si2–O7", "group": "OH", "length_ang": 1.651, "bond_order": 0.76, "charge": -0.98, "hydrogen_bonds_accepted": 0, "angle_from_the_leaving_atom": 87}]}, {"point": "saddle 3", "what": "Between the two ends of its descents, Si2–N5 breaks and H18 moves from O7 to O9.", "unstable_mode_per_cm": "156i", "that_mode_mostly_changes": ["Si2–N5"], "free_energy_at_25_C_kJ_per_mol": {"ωB97M-V": 22.2, "PBE0-D3(BJ)": 25.9, "r²SCAN-D4": 17.8, "LC-ωPBE-D3(BJ)": 27.1, "CCSD(T)": 27.6, "ωB97M-V in C-PCM": 24.3}, "energy_without_thermal_terms_by_ωB97M-V_kJ_per_mol": -47.6, "centre": "Si2", "centre's_charge": 1.82, "centre's_neighbours": [{"atoms": "Si2–N5", "group": "NH₂(Si), which leaves", "length_ang": 2.37, "bond_order": 0.21, "charge": -0.97, "hydrogen_bonds_accepted": 0}, {"atoms": "Si2–N1", "group": "NH₂", "length_ang": 1.744, "bond_order": 0.74, "charge": -1.02, "hydrogen_bonds_accepted": 1, "angle_from_the_leaving_atom": 84}, {"atoms": "Si2–N3", "group": "NH₂", "length_ang": 1.719, "bond_order": 0.81, "charge": -1.05, "hydrogen_bonds_accepted": 0, "angle_from_the_leaving_atom": 84}, {"atoms": "Si2–F4", "group": "F", "length_ang": 1.687, "bond_order": 0.52, "charge": -0.64, "hydrogen_bonds_accepted": 0, "angle_from_the_leaving_atom": 177}, {"atoms": "Si2–O7", "group": "OH", "length_ang": 1.634, "bond_order": 0.78, "charge": -0.99, "hydrogen_bonds_accepted": 0, "angle_from_the_leaving_atom": 83}], "other_changing_bonds": [{"atoms": "O7–H18", "length_ang": 1.066, "bond_order": 0.59}, {"atoms": "O9–H18", "length_ang": 1.436, "bond_order": 0.27}]}, {"point": "the products' complex", "molecules": "SiH₄N₂OF⁻ + SiH₅N + 2 H₂O", "free_energy_at_25_C_kJ_per_mol": {"ωB97M-V": -33.8, "PBE0-D3(BJ)": -33.6, "r²SCAN-D4": -38.2, "LC-ωPBE-D3(BJ)": -28.2, "CCSD(T)": -35.6, "ωB97M-V in C-PCM": -37.4}, "energy_without_thermal_terms_by_ωB97M-V_kJ_per_mol": -93.8, "centre": "Si2", "centre's_charge": 1.83, "centre's_neighbours": [{"atoms": "Si2–N5", "group": "NH₂(Si), which leaves", "length_ang": 3.862, "bond_order": 0, "charge": -1.02, "hydrogen_bonds_accepted": 1}, {"atoms": "Si2–N1", "group": "NH₂", "length_ang": 1.722, "bond_order": 0.77, "charge": -1.05, "hydrogen_bonds_accepted": 1}, {"atoms": "Si2–N3", "group": "NH₂", "length_ang": 1.724, "bond_order": 0.77, "charge": -1.07, "hydrogen_bonds_accepted": 0}, {"atoms": "Si2–F4", "group": "F", "length_ang": 1.654, "bond_order": 0.56, "charge": -0.62, "hydrogen_bonds_accepted": 0}, {"atoms": "Si2–O7", "group": "O", "length_ang": 1.587, "bond_order": 0.98, "charge": -1.11, "hydrogen_bonds_accepted": 2}]}], "barrier": {"at_25_C_kJ_per_mol": {"ωB97M-V": 49.4, "PBE0-D3(BJ)": 53.8, "r²SCAN-D4": 46.5, "LC-ωPBE-D3(BJ)": 57.3, "CCSD(T)": 53.4, "ωB97M-V in C-PCM": 45.4}, "range_over_the_methods_kJ_per_mol": 11.9, "that_range_as_percent_of_ωB97M-V's_barrier": 24, "by_ωB97M-V_it_runs": "from the separate reactants to saddle 1", "its_parts_by_ωB97M-V_kJ_per_mol": {"energy_in_a_vacuum": -75.0, "the_continuum": 59.5, "zero_point_energy": 12.1, "thermal_enthalpy": -2.9, "minus_T_times_entropy": 55.6}, "the_same_rise_by_the_structures'_B3LYP-D4_kJ_per_mol": 53.7}, "rates": [{"celsius": 25, "barrier_by_ωB97M-V_kJ_per_mol": 49.4, "log10_of_the_rate_per_second_with_1_mol_per_L_of_etchant": {"ωB97M-V": 4.1, "PBE0-D3(BJ)": 3.4, "r²SCAN-D4": 4.6, "LC-ωPBE-D3(BJ)": 2.8, "CCSD(T)": 3.4, "ωB97M-V in C-PCM": 4.8}, "log10_of_the_dilute_rate_constant_from_the_separate_reactants_by_ωB97M-V_L_per_mol_s": 4.1}, {"celsius": 80, "barrier_by_ωB97M-V_kJ_per_mol": 59.6, "log10_of_the_rate_per_second_with_1_mol_per_L_of_etchant": {"ωB97M-V": 4.1, "PBE0-D3(BJ)": 3.4, "r²SCAN-D4": 4.5, "LC-ωPBE-D3(BJ)": 2.9, "CCSD(T)": 3.5, "ωB97M-V in C-PCM": 4.7}}], "another_path": {"mechanism": "associative: the centre takes a new group, and the bond breaks afterwards", "points": ["the reactants' complex", "saddle 1", "intermediate 1", {"point": "saddle 4", "what": "Between the two ends of its descents, Si2–N5 breaks, H18 moves from O7 to O9 and H21 moves from O9 to N5.", "unstable_mode_per_cm": "955i", "that_mode_mostly_changes": ["O9–H21", "N5–H21"], "free_energy_at_25_C_kJ_per_mol": {"ωB97M-V": 26.5, "PBE0-D3(BJ)": 23.1, "r²SCAN-D4": 15.4, "LC-ωPBE-D3(BJ)": 27.0, "CCSD(T)": 27.2, "ωB97M-V in C-PCM": 21.5}, "energy_without_thermal_terms_by_ωB97M-V_kJ_per_mol": -40.5, "centre": "Si2", "centre's_charge": 1.79, "centre's_neighbours": [{"atoms": "Si2–N5", "group": "NH₂(Si), which leaves", "length_ang": 1.992, "bond_order": 0.44, "charge": -1.05, "hydrogen_bonds_accepted": 0}, {"atoms": "Si2–N1", "group": "NH₂", "length_ang": 1.73, "bond_order": 0.8, "charge": -1.04, "hydrogen_bonds_accepted": 0, "angle_from_the_leaving_atom": 90}, {"atoms": "Si2–N3", "group": "NH₂", "length_ang": 1.758, "bond_order": 0.72, "charge": -1.02, "hydrogen_bonds_accepted": 1, "angle_from_the_leaving_atom": 91}, {"atoms": "Si2–F4", "group": "F", "length_ang": 1.735, "bond_order": 0.46, "charge": -0.67, "hydrogen_bonds_accepted": 0, "angle_from_the_leaving_atom": 178}, {"atoms": "Si2–O7", "group": "OH", "length_ang": 1.69, "bond_order": 0.69, "charge": -0.95, "hydrogen_bonds_accepted": 0, "angle_from_the_leaving_atom": 89}], "other_changing_bonds": [{"atoms": "N5–H21", "length_ang": 1.237, "bond_order": 0.49}, {"atoms": "O9–H21", "length_ang": 1.285, "bond_order": 0.37}]}, "the products' complex"], "barrier_at_25_C_kJ_per_mol": {"ωB97M-V": 49.4, "PBE0-D3(BJ)": 53.8, "r²SCAN-D4": 46.5, "LC-ωPBE-D3(BJ)": 57.3, "CCSD(T)": 53.4, "ωB97M-V in C-PCM": 45.4}}, "other_minima": [{"point": "intermediate 3", "what": "an adduct", "molecules": "Si₂H₉N₃OF⁻ + 2 H₂O", "free_energy_at_25_C_kJ_per_mol": {"ωB97M-V": -20.1, "PBE0-D3(BJ)": -15.2, "r²SCAN-D4": -24.2, "LC-ωPBE-D3(BJ)": -16.8, "CCSD(T)": -18.0, "ωB97M-V in C-PCM": -20.5}, "energy_without_thermal_terms_by_ωB97M-V_kJ_per_mol": -86.3, "centre": "Si2", "centre's_charge": 1.77, "centre's_neighbours": [{"atoms": "Si2–N5", "group": "NH(Si), which leaves", "length_ang": 1.757, "bond_order": 0.7, "charge": -1.19, "hydrogen_bonds_accepted": 0}, {"atoms": "Si2–N1", "group": "NH₃", "length_ang": 2.121, "bond_order": 0.33, "charge": -0.78, "hydrogen_bonds_accepted": 0, "angle_from_the_leaving_atom": 87}, {"atoms": "Si2–N3", "group": "NH₂", "length_ang": 1.741, "bond_order": 0.77, "charge": -1.05, "hydrogen_bonds_accepted": 0, "angle_from_the_leaving_atom": 122}, {"atoms": "Si2–F4", "group": "F", "length_ang": 1.745, "bond_order": 0.45, "charge": -0.65, "hydrogen_bonds_accepted": 0, "angle_from_the_leaving_atom": 90}, {"atoms": "Si2–O7", "group": "O", "length_ang": 1.619, "bond_order": 0.87, "charge": -1.1, "hydrogen_bonds_accepted": 2, "angle_from_the_leaving_atom": 118}], "imaginary_modes_counted_as_real_per_cm": ["29i"]}, {"point": "intermediate 4", "what": "an adduct", "molecules": "Si₂H₁₀N₃OF + OH⁻ + H₂O", "free_energy_at_25_C_kJ_per_mol": {"ωB97M-V": -10.6, "PBE0-D3(BJ)": -8.2, "r²SCAN-D4": -16.6, "LC-ωPBE-D3(BJ)": -7.0, "CCSD(T)": -9.5, "ωB97M-V in C-PCM": -10.4}, "energy_without_thermal_terms_by_ωB97M-V_kJ_per_mol": -90.3, "centre": "Si2", "centre's_charge": 1.8, "centre's_neighbours": [{"atoms": "Si2–N5", "group": "NH(Si), which leaves", "length_ang": 1.742, "bond_order": 0.74, "charge": -1.19, "hydrogen_bonds_accepted": 0}, {"atoms": "Si2–N1", "group": "NH₃", "length_ang": 2.037, "bond_order": 0.39, "charge": -0.78, "hydrogen_bonds_accepted": 0, "angle_from_the_leaving_atom": 89}, {"atoms": "Si2–N3", "group": "NH₂", "length_ang": 1.75, "bond_order": 0.74, "charge": -1.02, "hydrogen_bonds_accepted": 1, "angle_from_the_leaving_atom": 123}, {"atoms": "Si2–F4", "group": "F", "length_ang": 1.728, "bond_order": 0.47, "charge": -0.65, "hydrogen_bonds_accepted": 0, "angle_from_the_leaving_atom": 90}, {"atoms": "Si2–O7", "group": "OH", "length_ang": 1.663, "bond_order": 0.74, "charge": -0.98, "hydrogen_bonds_accepted": 0, "angle_from_the_leaving_atom": 119}]}], "ways_into_side_wells": [{"from": "intermediate 1", "to": "intermediate 4", "point": "saddle 5", "what": "Between the two ends of its descents, H11 moves from O9 to N1.", "unstable_mode_per_cm": "1034i", "that_mode_mostly_changes": ["N1–H11", "O9–H11"], "free_energy_at_25_C_kJ_per_mol": {"ωB97M-V": -2.0, "PBE0-D3(BJ)": -2.3, "r²SCAN-D4": -12.0, "LC-ωPBE-D3(BJ)": -0.3, "CCSD(T)": -0.2, "ωB97M-V in C-PCM": -8.6}, "energy_without_thermal_terms_by_ωB97M-V_kJ_per_mol": -69.6, "centre": "Si2", "centre's_charge": 1.78, "centre's_neighbours": [{"atoms": "Si2–N5", "group": "NH(Si), which leaves", "length_ang": 1.75, "bond_order": 0.71, "charge": -1.19, "hydrogen_bonds_accepted": 0}, {"atoms": "Si2–N1", "group": "NH₂", "length_ang": 1.884, "bond_order": 0.53, "charge": -0.89, "hydrogen_bonds_accepted": 1, "angle_from_the_leaving_atom": 92}, {"atoms": "Si2–N3", "group": "NH₂", "length_ang": 1.733, "bond_order": 0.8, "charge": -1.05, "hydrogen_bonds_accepted": 0, "angle_from_the_leaving_atom": 124}, {"atoms": "Si2–F4", "group": "F", "length_ang": 1.778, "bond_order": 0.43, "charge": -0.66, "hydrogen_bonds_accepted": 0, "angle_from_the_leaving_atom": 88}, {"atoms": "Si2–O7", "group": "OH", "length_ang": 1.711, "bond_order": 0.64, "charge": -0.9, "hydrogen_bonds_accepted": 1, "angle_from_the_leaving_atom": 118}], "other_changing_bonds": [{"atoms": "N1–H11", "length_ang": 1.3, "bond_order": 0.44}, {"atoms": "O9–H11", "length_ang": 1.22, "bond_order": 0.43}]}], "net_reaction": {"about": "That bond's reaction with the neutral reagent, between separate molecules in the continuum with no explicit water, each at 1 mol/L but for water, which is pure. Against eight measured equilibria, ωB97M-V's net reactions are 28 kJ/mol (109%) too favourable for the four in which HF replaces a borate's OH, and 6 (47%) off on average for the rest.", "smiles": "N[Si](N)(F)N[SiH3] + O >> N[SiH3] + N[Si](N)(O)F", "free_energy_at_25_C_kJ_per_mol": {"ωB97M-V": -39.7, "PBE0-D3(BJ)": -36.4, "r²SCAN-D4": -41.8, "LC-ωPBE-D3(BJ)": -35.8, "CCSD(T)": -38.2, "ωB97M-V in C-PCM": -43.9}, "energy_without_thermal_terms_by_ωB97M-V_kJ_per_mol": -24.5}, "other_saddles_or_held_points": {"about": "These are the structures' own B3LYP-D4 energies, with no thermal terms, above the reactants' complex. None is on the paths above.", "list": [{"between": ["intermediate 4", "intermediate 3"], "is_a_saddle": true, "energy_kJ_per_mol": -32.0, "changing_bonds_ang": ["O–H 1.19", "O–H 1.23"]}, {"between": ["an adduct", "a side reaction's product"], "is_a_saddle": true, "energy_kJ_per_mol": 17.7, "changing_bonds_ang": ["N–Si 2.06", "N–H 1.20", "O–H 1.34"]}, {"between": ["the products' complex", "an adduct"], "is_a_saddle": true, "energy_kJ_per_mol": 23.3, "changing_bonds_ang": ["N–H 1.09", "Si–N 2.38"]}]}, "starts_in_the_search": 9487, "series": ["Si–NHSiH₃, with NH₂ or F on the centre, in which what changes is the number of F groups on the centre", "Si(NH₂)₂F–NHSiH₃ with each etchant"], "structures_ang": {"the separate cluster": ["N 1.978 -0.869 -0.623", "Si 0.960 0.347 0.002", "N 0.680 -0.005 1.632", "F 1.819 1.703 -0.305", "N -0.572 0.676 -0.695", "Si -2.114 -0.007 -0.296", "H 1.685 -1.843 -0.571", "H 2.507 -0.700 -1.476", "H 1.382 -0.459 2.212", "H -0.009 0.494 2.191", "H -0.570 1.290 -1.511", "H -3.070 0.368 -1.366", "H -2.635 0.493 1.004", "H -2.042 -1.488 -0.196"], "the reactants' complex": ["N 1.457 -0.382 -1.596", "Si -0.221 -0.470 -1.268", "N -0.881 1.048 -1.705", "F -0.922 -1.667 -2.148", "N -0.570 -0.934 0.325", "Si -1.408 -2.315 0.929", "O 0.470 0.940 2.175", "O -0.583 2.813 0.660", "O 2.676 0.979 0.746", "H 1.763 0.100 -2.442", "H 2.008 -1.232 -1.473", "H -0.489 1.530 -2.515", "H -1.898 1.135 -1.721", "H -0.214 -0.287 1.067", "H -1.422 -2.223 2.410", "H -0.757 -3.596 0.541", "H -2.814 -2.389 0.446", "H 0.466 0.964 3.142", "H -0.200 2.143 1.312", "H -0.665 2.295 -0.169", "H 1.875 0.973 1.363", "H 2.328 0.572 -0.076"], "saddle 1": ["N -2.038 -0.230 1.577", "Si -1.120 0.420 0.280", "N -1.467 -0.045 -1.353", "F -1.716 1.966 0.292", "N 0.540 0.733 0.588", "Si 1.252 2.146 1.268", "O 1.030 -0.297 -2.790", "O 2.088 -1.496 -0.674", "O -0.246 -2.015 0.205", "H -2.968 0.164 1.721", "H -2.057 -1.234 1.728", "H -2.132 0.562 -1.835", "H -1.739 -1.016 -1.496", "H 1.208 0.024 0.266", "H 0.510 2.596 2.475", "H 1.299 3.310 0.340", "H 2.650 1.823 1.653", "H 0.149 -0.122 -2.382", "H 1.509 -0.784 -2.051", "H 2.656 -2.273 -0.767", "H 0.722 -1.891 -0.152", "H -0.129 -2.341 1.109"], "intermediate 1": ["N 0.372 0.870 1.398", "Si -0.059 0.417 -0.258", "N -0.545 -1.265 -0.564", "F 1.640 -0.114 -0.477", "N 0.187 1.520 -1.596", "Si 1.619 1.716 -2.517", "O -1.018 -2.999 1.514", "O -0.299 -1.016 3.359", "O -1.734 0.956 -0.063", "H 1.365 1.017 1.569", "H -0.148 1.663 1.772", "H -1.445 -1.349 -1.037", "H 0.140 -1.813 -1.083", "H -0.608 2.099 -1.861", "H 2.055 0.499 -3.255", "H 1.343 2.760 -3.548", "H 2.797 2.191 -1.741", "H -1.969 -3.181 1.481", "H -0.853 -2.340 0.764", "H -0.055 -0.346 2.658", "H -2.192 0.503 0.657", "H -0.594 -1.787 2.828"], "saddle 2": ["N -2.274 -0.432 -1.144", "Si -0.541 -0.410 -1.147", "N 0.398 0.796 -1.965", "F -0.540 -1.418 -2.577", "N -0.499 0.631 0.495", "Si -0.856 -0.178 2.022", "O 2.825 -0.727 0.518", "O 0.266 -1.640 -0.272", "O 1.776 1.728 0.734", "H -2.785 -0.757 -1.959", "H -2.838 0.186 -0.568", "H 0.807 0.586 -2.871", "H 0.959 1.466 -1.447", "H -1.127 1.433 0.376", "H -1.898 -1.222 1.893", "H -1.350 0.846 2.981", "H 0.381 -0.771 2.573", "H 2.533 0.221 0.646", "H 1.988 -1.163 0.250", "H 0.367 -2.453 -0.787", "H 0.591 1.162 0.627", "H 1.816 2.115 1.621"], "intermediate 2": ["N 1.950 -1.482 0.077", "Si 1.260 0.057 0.457", "N 0.494 0.428 1.986", "F 2.760 0.725 0.900", "N -0.652 -0.832 -0.093", "Si -0.763 -1.632 -1.680", "O 1.001 1.151 -0.753", "O -1.449 2.475 1.331", "O -1.456 1.736 -1.226", "H 1.420 -2.347 0.122", "H 2.915 -1.645 0.355", "H -0.185 -0.230 2.366", "H 1.137 0.696 2.731", "H -0.964 -1.462 0.653", "H 0.069 -0.918 -2.666", "H -0.286 -3.021 -1.500", "H -2.173 -1.655 -2.137", "H 0.033 1.395 -0.997", "H -0.756 1.845 1.645", "H -1.508 2.262 0.348", "H -1.554 2.484 -1.832", "H -1.295 -0.030 -0.087"], "saddle 3": ["N 0.545 -1.129 1.123", "Si -0.574 0.204 0.999", "N -2.187 0.076 1.579", "F 0.022 0.980 2.373", "N -1.423 -0.990 -0.864", "Si -0.421 -0.727 -2.296", "O -0.233 1.325 -0.139", "O 3.061 0.013 0.258", "O 2.021 2.399 -0.263", "H 0.824 -1.348 2.079", "H 0.347 -2.000 0.637", "H -2.458 0.648 2.376", "H -2.986 -0.147 0.996", "H -2.365 -0.617 -1.012", "H -0.801 0.556 -2.921", "H 1.009 -0.756 -1.933", "H -0.661 -1.815 -3.283", "H 0.722 1.797 -0.147", "H -1.548 -1.978 -0.625", "H 2.234 -0.457 0.524", "H 2.733 0.947 0.069", "H 2.140 3.017 0.472"], "the products' complex": ["N -1.826 0.630 0.050", "Si -1.412 -0.340 -1.310", "N -0.469 0.677 -2.333", "F -2.742 -0.583 -2.262", "N 0.978 1.232 1.284", "Si 0.998 1.643 2.965", "O -0.857 -1.755 -0.855", "O 1.314 -1.593 0.745", "O 0.511 -3.194 -2.584", "H -2.282 1.529 -0.100", "H -2.220 0.172 0.870", "H -0.342 0.397 -3.305", "H 0.416 1.025 -1.965", "H 1.605 1.753 0.669", "H 2.386 1.499 3.474", "H 0.543 3.025 3.290", "H 0.101 0.696 3.672", "H -0.010 -2.632 -1.929", "H 0.510 -1.680 0.161", "H 1.310 -0.637 0.989", "H 0.047 1.159 0.844", "H 1.439 -3.024 -2.370"], "saddle 4": ["N 0.537 -2.529 0.233", "Si 0.554 -0.916 0.859", "N 1.663 0.364 0.387", "F 1.644 -1.415 2.114", "N -0.739 -0.360 -0.550", "Si -0.324 -0.063 -2.227", "O -0.575 -0.482 2.040", "O 0.431 2.834 1.182", "O -1.885 1.537 0.634", "H 1.192 -3.225 0.576", "H 0.140 -2.788 -0.663", "H 1.708 0.685 -0.577", "H 2.612 0.270 0.743", "H -1.476 -1.074 -0.522", "H 0.517 1.157 -2.296", "H -1.556 0.156 -3.026", "H 0.430 -1.195 -2.823", "H -1.238 0.171 1.736", "H 0.953 2.017 0.981", "H -0.493 2.532 0.991", "H -1.327 0.616 -0.067", "H -2.767 1.706 0.275"], "intermediate 3": ["N -0.087 0.185 -1.749", "Si -0.536 0.201 0.324", "N -2.002 1.025 -0.127", "F -0.899 0.422 2.016", "N 0.975 1.070 0.548", "Si 1.564 1.681 2.039", "O -0.492 -1.417 0.314", "O -1.882 -2.646 -1.483", "O 1.823 -2.419 -0.286", "H -0.816 -0.323 -2.255", "H 0.783 -0.327 -1.915", "H -2.145 1.431 -1.046", "H -2.503 1.552 0.583", "H 1.591 1.207 -0.250", "H 2.891 2.307 1.769", "H 1.783 0.649 3.089", "H 0.709 2.737 2.651", "H 0.012 1.101 -2.196", "H -2.811 -2.506 -1.254", "H -1.355 -2.143 -0.763", "H 2.477 -1.780 0.031", "H 0.921 -2.007 -0.040"], "intermediate 4": ["N 0.308 -0.043 -1.559", "Si 0.127 0.065 0.466", "N -1.147 1.239 0.226", "F -0.009 0.187 2.184", "N 1.813 0.492 0.572", "Si 2.664 0.885 2.018", "O -0.310 -1.539 0.479", "O -1.645 -2.125 -1.676", "O -3.378 -0.353 -0.743", "H -0.455 -0.630 -1.938", "H 1.175 -0.515 -1.831", "H -1.113 1.852 -0.587", "H -1.407 1.786 1.044", "H 2.367 0.544 -0.280", "H 4.061 1.217 1.622", "H 2.739 -0.229 3.000", "H 2.117 2.067 2.736", "H 0.301 0.857 -2.047", "H -0.806 -1.870 -0.346", "H -1.894 -3.040 -1.869", "H -2.809 -1.089 -1.131", "H -2.700 0.241 -0.341"], "saddle 5": ["N 1.105 -0.020 -1.242", "Si -0.008 0.988 -0.105", "N 0.904 2.445 -0.327", "F -1.126 1.893 0.941", "N 0.236 -0.119 1.228", "Si -0.449 -0.004 2.799", "O -1.312 0.682 -1.170", "O -1.887 -2.051 -1.418", "O 0.757 -2.515 -1.178", "H 2.092 0.115 -1.006", "H 0.928 -1.308 -1.230", "H 0.736 3.274 0.234", "H 1.810 2.465 -0.785", "H 1.015 0.287 -2.214", "H 0.080 -1.150 3.595", "H -1.934 -0.108 2.838", "H -0.083 1.236 3.535", "H -2.121 1.126 -0.878", "H -0.936 -2.345 -1.355", "H -1.798 -1.075 -1.349", "H 1.173 -2.881 -1.971", "H 0.820 -0.935 1.060"]}, "run_times": ["search by a learned potential (OrbMol-v2) plus a model of solvation, 4 runs (8 to 22 atoms): 68 to 1,156 s each on 16 vCPUs (AMD EPYC, Intel Xeon).", "convergence of saddles, with the descents to their ends, by B3LYP-D4 in C-PCM water, in PySCF, 8 runs (22 atoms): 319 to 593 s each on 8 vCPUs (AMD EPYC, Intel Xeon).", "relaxation of the lowest candidates by B3LYP-D4 in C-PCM water, in PySCF, 7 runs (22 atoms): 40 to 336 s each on 8 vCPUs (AMD EPYC, Intel Xeon).", "vibrations by B3LYP-D4 in C-PCM water, in PySCF, 12 runs (14 to 22 atoms): 147 to 564 s each on 16 vCPUs (AMD EPYC, Intel Xeon).", "def2-TZVPD single points in PySCF, in four functionals in SMD water, and in ωB97M-V also in C-PCM and a vacuum, 16 runs (3 to 22 atoms): 18 to 566 s each on 4 vCPUs (AMD EPYC, Intel Xeon).", "relaxation of the lowest candidates by B3LYP-D4 in C-PCM water, in PySCF, 5 runs (3 to 14 atoms): 17 to 169 s each on 4 vCPUs (AMD EPYC).", "vibrations by B3LYP-D4 in C-PCM water, in PySCF, 4 runs (3 to 10 atoms): 7 to 106 s each on 4 vCPUs (AMD EPYC).", "search by a learned potential (OrbMol-v2) plus a model of solvation, 3 runs (3 to 10 atoms): 10 to 41 s each on 4 vCPUs (AMD EPYC)."]}